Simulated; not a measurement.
{"formula": "Hg2MnCl6", "space_group": "C2/m", "property": "effective masses", "method": {"name": "r²SCAN+U+rVV10 without spin–orbit coupling or phonons, as the bare bands' conductivity masses, averaged over each edge's carriers at 300 K", "program": "The DFT code and BoltzTraP2 26.3.1", "known_error": "We have no test on magnets, whose masses depend strongly on the functional and the U."}, "notes": ["A carrier's mass is the harmonic mean over directions.", "The distance to the next band is the least at one k-point, among the states within 0.1 eV of the edge.", "The moments are held in their order, which a real crystal may have lost at 300 K. Another order, even of nearly the same energy, can halve or double a heavy mass.", "Values are capped at 50 mₑ. A heavier mass is only rough, and the interpolation's noise can make it far too light.", "These masses can depend strongly on the U, and with the same U two codes differed by a quarter in one of our tests. Real carriers in such a crystal may hop as small polarons, which are left out.", "The remaining notes are on the crystal's structure and ground state.", "In our tests on five chlorides and bromides, the gap in r²SCAN with a U was up to 1.5 eV too narrow.", "r²SCAN+U+rVV10 can choose the wrong magnetic order, or give one to a crystal that really has none."], "caution": "The crystal's structure or ground state is in some doubt; see the notes after the results.", "structure": {"cell": {"a": 13.329, "b": 3.806, "c": 8.903, "beta": 101.25}, "sites": [["Hg", "4i", 0.3292, 0, 0.6755], ["Mn", "2a", 0, 0, 0], ["Cl", "4i", 0.0271, 0, 0.2918], ["Cl", "4i", 0.3112, 0, 0.3635], ["Cl", "4i", 0.3689, 0, 0.9846]], "relaxed_in": "r²SCAN+U+rVV10 (U = 1.7 eV on Mn)", "starting_structure": "a calculated one from the Alexandria database"}, "values": {"electron_mass_mₑ": 0.43, "electron_masses_by_direction_mₑ": {"along b": 0.4, "along [101]": 0.43, "at 23° from [10−1]": 0.48}, "electron_mass_within_layers_mₑ": 0.42, "electron_density_of_states_mass_mₑ": 0.42, "effective_density_of_conduction_states_at_300_K_per_cm3": 6.9e+18, "distance_to_the_next_conduction_band_of_its_spin_eV": 0.66, "hole_mass_mₑ": 2.6, "hole_masses_by_direction_mₑ": {"along b": 0.87, "at 17° from [101]": "over 50", "at 6° from [10−1]": "over 50"}, "hole_mass_within_layers_mₑ": 1.7, "hole_density_of_states_mass_mₑ": 5.2, "effective_density_of_valence_states_at_300_K_per_cm3": 2.9e+20, "distance_to_the_next_valence_band_of_its_spin_eV": 0.06}, "ground_state": {"method": "r²SCAN+U+rVV10", "program": "dft", "energy_above_hull_meV_per_atom": 26, "magnetic_order": "antiferromagnetic", "kind_of_order_is_decided_in_this_method": false}, "notes_on_the_results": {"notes": ["Holes: 0.87 mₑ along b, 180 at 17° from [101] and 740 at 6° from [10−1], with a harmonic mean of 2.58. Within the layers the mass runs from 0.87 mₑ along b to 180 at 24° from [101], with a harmonic mean of 1.72, or 1.70 with the heavier counted as 50. Their density-of-states mass, with all bands and valleys, is 5.16 mₑ. At the edge's own wavevector, the next band of its spin lies 0.16 eV lower. Among the states within 0.1 eV of the edge, that vertical distance falls to about 0.06 eV.", "The magnetic cell is twice as large as the crystal's primitive cell. That folds the bands, so the next band can be the same one, brought from another wavevector.", "The remaining notes are on the crystal's structure and ground state.", "The magnetic order is undecided, since the lowest states are too close to rank with confidence.", "The gap depends on the order: in r²SCAN+U+rVV10 and on the same k-points, another state, with a net moment of 5.0 μB per formula unit, has a gap that is 0.08 eV narrower."]}, "run_times": {"this_property": ["r²SCAN+U+rVV10 single point with band energies, 6 runs (18 atoms, 120 k-points, spin-polarised): from 13 s (bands at 5 k-points) to 2.5 min (bands at 320 k-points) on 16 vCPUs (Intel Xeon), summing to 5.6 min.", "BoltzTraP2, band interpolation and Boltzmann transport (18 atoms, 12 bands, 423 irreducible k-points): 15 s on 4 vCPUs (AMD EPYC).", "Together these used 91 vCPU-minutes."]}}